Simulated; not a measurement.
{"material": "amorphous SiO₂/largely crystalline HfO₂ with an oxide layer of Ra, at 3.6×10¹⁴ cations/cm²", "family": "thinner and thicker dipole layers between amorphous silica and largely crystalline hafnia", "design": {"dopant": "Ra", "codopant": null, "share": 50, "cations": 4}, "added_cations_1e14_per_cm2": {"Ra": 3.63}, "method": "Learned potentials made this structure. NEP89 quenched the two films, and PET-MAD relaxed them, and then, with every mass set to 25 u, melted the middle of the stack at 5000 K, held it at 3200 K for 4.5 ps, cooled it to 1400 K in 9 ps and then to 100 K, and relaxed it. r²SCAN at 500 eV (PAW, Γ point, dipole correction) then relaxed it for up to 12 steps, towards 0.12 eV/Å. Atoms tagged 0 stayed where the potentials put them, and those tagged 2 moved as one body. The undoped stacks' and crystalline oxides' values were calculated beforehand in the DFT code, with the same PAW files. A threshold shift is the vacuum step of a blank, which is the same stack with a layer of HfO₂, less this stack's. The blank's layer has as many cations as this one. What HSE06 adds to the blank is taken from a blank with eight. No cell was tested for whether bonds still join the silica to the hafnia.", "check_against_measurements": "At this dose the method failed its check. With La, Al and Y, mean shifts from the blank were 0.165 V off, where predicting no shift gives 0.166, though the three came out in the measured order. From the stack with no layer, which wasn't the check's zero, they were 0.05 V off. The measured values were interpolated or scaled from other doses, and the other elements and quantities are unchecked at this one. No measured shift was compared for Ra.", "limits": "There is no silicon channel, gate metal or fixed charge, and the layer was put at the interface by hand. The potentials have no explicit long-range electrostatics. PET-MAD's energies favour large dipoles more than r²SCAN's do, so it probably exaggerates differences between layers. The slab's free faces can set its gap. The melt's height is fixed by an assumed volume for each oxide, which the added thickness mostly repeats.", "note": "This is one small glass. Its step scatters from glass to glass by 0.6 to 1.2 V, depending on the layer, so only the mean of many is a prediction. A state's shares are as the DFT code divides it among the atoms, and another division would give other shares.", "zero_of_the_shifts": "The blank only adds HfO₂ to HfO₂, which should shift nothing, yet its vacuum step lies 0.21 ± 0.05 V from that of the stack with no layer, for an unknown cause. So the zero of these shifts is unsure by about that much, and those from the blank were mostly more negative than the measured ones.", "threshold_shift_of_all_cells_V": {"mean": -0.875, "standard_error": 0.082, "cells": 128, "mean_from_the_stack_with_no_layer": -0.662}, "r2SCAN": {"vacuum_step_hafnia_less_silica_eV": -0.082, "slab_gap_eV": 3.831, "highest_filled_state_shares": {"O": 0.92, "Si": 0.0, "Hf": 0.04, "Ra": 0.03}, "lowest_empty_state_shares": {"O": 0.61, "Si": 0.31, "Hf": 0.03, "Ra": 0.05}, "threshold_shift_V": -1.247, "largest_force_left_eV_per_angstrom": 1.307, "dopants": {"Ra": {"effective_coordination_number": 5.56, "oxygen_bond_angstrom": 2.752, "share_of_its_oxygens_on_Si": 0.62, "share_of_its_oxygens_on_Hf": 0.48}}, "Si_O_Si_bridges": 45, "oxygens_on_one_Si": 6, "O_O_bonds": 0}, "structure_from_the_learned_potentials": {"cell_angstrom": [10.5, 10.5, 28.0], "elements": "O Si O O Si O O O Si O O O Si Si O O Si O O Si Si Si O O O O O O O Si Si O O Si O Si Si O Si O O O O O O O Si O O Si O Si O Si O Si O O O Si O O O Si O O Si Si O O O O O O Hf O O Hf O Hf O Hf O O Hf O O O O O O Hf O O Hf Hf O O Hf O Hf O O O O O O Hf Hf Hf O Hf O Hf Hf O Hf O O O O Hf O O O Hf Hf O O Hf O O O Hf O O Hf O O O Hf O O O Ra O Ra Ra O Ra O O", "tags": "11101001111001111000000001101101110011010000100011111010011010010000101122212222121121212211212111112211211111222112112211221221122212111222122111111111", "positions_angstrom": [[10.13, 6.076, 12.029], [8.84, 7.116, 12.156], [6.005, 6.186, 9.007], [5.727, 4.44, 7.223], [4.858, 8.434, 11.52], [9.86, 3.636, 5.824], [4.069, 10.345, 7.562], [5.658, 9.908, 11.474], [1.099, 2.287, 13.137], [6.881, 3.84, 9.597], [5.542, 4.917, 13.443], [3.89, 1.062, 5.22], [5.192, 7.603, 6.008], [6.658, 0.346, 10.472], [0.79, 4.92, 9.943], [3.236, 5.758, 9.059], [1.632, 6.105, 9.194], [2.062, 2.992, 5.572], [9.553, 6.292, 5.982], [6.739, 4.906, 8.381], [4.602, 10.347, 6.017], [10.162, 10.208, 6.449], [0.714, 2.523, 7.76], [4.682, 3.587, 5.135], [3.867, 2.398, 7.478], [6.685, 6.74, 15.063], [2.122, 1.36, 12.182], [0.279, 1.008, 5.652], [8.867, 2.195, 9.062], [8.419, 8.636, 9.398], [3.622, 2.554, 5.858], [1.645, 7.394, 10.154], [2.133, 9.875, 10.303], [6.364, 6.257, 13.51], [6.201, 0.14, 6.184], [4.479, 6.776, 8.851], [1.928, 8.566, 11.24], [0.608, 1.51, 10.165], [4.22, 1.172, 8.504], [3.252, 1.538, 9.743], [7.399, 4.626, 5.247], [4.439, 8.884, 5.31], [8.222, 4.952, 7.694], [5.248, 6.187, 5.213], [5.696, 0.894, 9.253], [1.017, 6.368, 7.689], [5.783, 4.693, 5.631], [9.318, 7.638, 8.317], [0.853, 3.746, 12.354], [10.471, 4.649, 11.33], [0.772, 8.709, 12.273], [2.05, 0.939, 10.625], [10.191, 1.551, 13.459], [8.778, 4.847, 6.148], [8.799, 8.312, 13.229], [7.301, 9.563, 6.687], [8.658, 9.953, 5.908], [7.251, 1.749, 11.152], [3.354, 8.497, 12.114], [10.303, 7.266, 7.073], [8.044, 9.937, 10.451], [10.142, 0.188, 8.004], [4.367, 7.405, 7.378], [8.023, 2.907, 10.248], [7.586, 9.566, 8.29], [0.325, 8.695, 6.419], [10.347, 1.604, 8.771], [0.586, 2.57, 6.144], [9.069, 3.797, 11.129], [6.732, 8.081, 6.285], [8.409, 7.521, 10.601], [4.63, 7.921, 10.009], [8.699, 9.458, 20.85], [5.2, 6.735, 21.049], [1.701, 8.209, 22.435], [5.683, 7.559, 12.641], [3.442, 1.814, 22.859], [10.446, 0.373, 21.329], [5.193, 4.206, 20.853], [10.447, 5.622, 21.336], [6.95, 2.843, 18.764], [5.202, 8.208, 22.44], [3.444, 5.366, 19.2], [6.93, 5.369, 19.029], [6.948, 0.371, 21.336], [3.422, 8.098, 19.023], [6.946, 1.811, 22.864], [8.749, 5.309, 17.105], [10.45, 9.504, 22.802], [1.698, 6.735, 21.047], [5.092, 7.803, 17.121], [8.671, 3.99, 18.67], [1.696, 1.485, 21.043], [6.957, 8.046, 18.756], [8.694, 2.958, 22.44], [1.672, 9.203, 18.723], [3.437, 0.085, 19.203], [8.777, 7.807, 17.039], [6.948, 1.366, 17.298], [5.046, 5.299, 17.146], [1.694, 2.957, 22.436], [6.953, 9.505, 22.812], [1.729, 5.327, 17.215], [1.678, 0.067, 17.205], [3.449, 7.065, 22.859], [3.462, 2.834, 19.066], [6.981, 1.473, 15.324], [5.211, 3.972, 18.707], [10.475, 1.415, 17.655], [3.418, 6.662, 17.639], [10.446, 1.81, 22.86], [3.448, 5.622, 21.334], [8.699, 6.735, 21.048], [3.423, 1.358, 17.672], [1.71, 3.967, 18.753], [8.697, 1.488, 21.047], [10.44, 6.62, 17.58], [10.431, 8.076, 18.975], [3.452, 9.507, 22.811], [10.451, 7.062, 22.863], [10.433, 2.857, 19.05], [8.665, 9.212, 18.673], [5.205, 9.456, 20.854], [5.198, 1.484, 21.05], [10.433, 5.37, 19.164], [8.701, 8.209, 22.437], [6.947, 5.62, 21.337], [1.724, 2.526, 17.272], [1.67, 7.799, 17.118], [3.447, 0.371, 21.333], [6.937, 4.253, 22.814], [1.704, 9.456, 20.85], [8.857, 2.596, 17.076], [5.194, 2.959, 22.439], [6.96, 0.063, 19.103], [10.459, 0.1, 19.192], [5.237, 9.207, 18.695], [8.688, 4.208, 20.856], [6.951, 7.061, 22.865], [1.694, 4.206, 20.853], [6.919, 6.631, 17.234], [10.439, 4.253, 22.81], [3.443, 4.256, 22.811], [5.028, 2.572, 17.104], [6.744, 9.564, 14.332], [7.753, 5.995, 12.699], [3.973, 3.787, 14.924], [8.473, 3.342, 14.388], [8.785, 0.085, 17.174], [0.359, 9.62, 14.409], [5.145, 0.076, 17.194], [1.902, 2.526, 14.475]]}, "structure_after_r2SCAN": {"cell_angstrom": [10.5, 10.5, 28.0], "elements": "O Si O O Si O O O Si O O O Si Si O O Si O O Si Si Si O O O O O O O Si Si O O Si O Si Si O Si O O O O O O O Si O O Si O Si O Si O Si O O O Si O O O Si O O Si Si O O O O O O Hf O O Hf O Hf O Hf O O Hf O O O O O O Hf O O Hf Hf O O Hf O Hf O O O O O O Hf Hf Hf O Hf O Hf Hf O Hf O O O O Hf O O O Hf Hf O O Hf O O O Hf O O Hf O O O Hf O O O Ra O Ra Ra O Ra O O", "tags": "11101001111001111000000001101101110011010000100011111010011010010000101122212222121121212211212111112211211111222112112211221221122212111222122111111111", "positions_angstrom": [[9.962, 5.981, 12.125], [8.773, 7.144, 12.21], [6.004, 6.193, 9.015], [5.727, 4.44, 7.223], [4.776, 8.681, 11.284], [9.86, 3.636, 5.824], [4.069, 10.345, 7.562], [5.525, 10.148, 11.255], [1.008, 2.351, 13.244], [6.924, 3.888, 9.619], [5.244, 5.209, 13.096], [3.89, 1.062, 5.22], [5.192, 7.603, 6.008], [6.664, 0.442, 10.358], [0.823, 4.981, 10.026], [3.27, 5.708, 9.056], [1.666, 6.088, 9.17], [2.062, 2.992, 5.572], [9.553, 6.292, 5.982], [6.739, 4.906, 8.381], [4.602, 10.347, 6.017], [10.162, 10.208, 6.449], [0.714, 2.523, 7.76], [4.682, 3.587, 5.135], [3.867, 2.398, 7.478], [5.855, 7.228, 14.69], [1.91, 1.332, 12.228], [0.279, 1.008, 5.652], [8.845, 2.188, 8.964], [8.417, 8.632, 9.412], [3.622, 2.554, 5.858], [1.735, 7.461, 9.964], [1.671, 9.924, 10.319], [6.045, 6.556, 13.23], [6.201, 0.14, 6.184], [4.479, 6.776, 8.851], [1.816, 8.537, 11.171], [0.587, 1.71, 10.163], [4.22, 1.172, 8.504], [3.253, 1.372, 9.793], [7.399, 4.626, 5.247], [4.439, 8.884, 5.31], [8.222, 4.952, 7.694], [5.248, 6.187, 5.213], [5.767, 1.05, 9.109], [1.017, 6.368, 7.689], [5.783, 4.693, 5.631], [9.318, 7.638, 8.317], [0.988, 3.85, 12.451], [10.496, 4.649, 11.399], [0.729, 8.231, 12.266], [1.94, 0.967, 10.664], [9.992, 1.898, 13.51], [8.778, 4.847, 6.148], [8.748, 8.349, 13.246], [7.301, 9.563, 6.687], [8.658, 9.953, 5.908], [7.285, 1.802, 11.088], [3.301, 8.699, 11.92], [10.303, 7.266, 7.073], [8.003, 9.956, 10.434], [10.142, 0.188, 8.004], [4.367, 7.405, 7.378], [8.081, 2.922, 10.181], [7.586, 9.566, 8.29], [0.325, 8.695, 6.419], [10.347, 1.604, 8.771], [0.586, 2.57, 6.144], [9.162, 3.729, 11.09], [6.732, 8.081, 6.285], [8.444, 7.534, 10.615], [4.565, 8.072, 9.813], [7.475, 10.134, 20.217], [3.976, 7.412, 20.416], [0.476, 8.886, 21.802], [5.717, 7.809, 12.22], [2.218, 2.49, 22.226], [9.222, 1.049, 20.696], [3.969, 4.882, 20.22], [9.222, 6.298, 20.703], [5.722, 3.516, 18.175], [3.978, 8.885, 21.806], [2.214, 6.028, 18.592], [5.705, 6.032, 18.477], [5.724, 1.048, 20.703], [2.218, 8.778, 18.451], [5.722, 2.487, 22.231], [7.555, 5.985, 16.599], [9.226, 10.181, 22.169], [0.474, 7.411, 20.414], [3.882, 8.466, 16.533], [7.451, 4.604, 18.077], [0.472, 2.162, 20.41], [5.732, 8.751, 18.191], [7.47, 3.634, 21.807], [0.484, 9.917, 18.117], [2.187, 0.811, 18.49], [7.553, 8.479, 16.482], [5.659, 2.041, 16.629], [3.861, 5.981, 16.567], [0.47, 3.634, 21.803], [5.729, 10.181, 22.179], [0.518, 6.022, 16.588], [0.405, 0.729, 16.582], [2.225, 7.742, 22.226], [2.217, 3.51, 18.262], [5.855, 1.956, 14.715], [3.988, 4.602, 18.077], [9.222, 2.065, 17.043], [2.225, 7.335, 17.09], [9.222, 2.487, 22.227], [2.224, 6.298, 20.701], [7.475, 7.412, 20.415], [2.174, 2.068, 16.762], [0.461, 4.622, 18.096], [7.472, 2.165, 20.414], [9.225, 7.274, 16.991], [9.236, 8.752, 18.364], [2.228, 10.184, 22.177], [9.227, 7.739, 22.23], [9.194, 3.504, 18.476], [7.46, 9.89, 18.062], [3.981, 10.132, 20.221], [3.974, 2.161, 20.417], [9.252, 6.041, 18.556], [7.477, 8.885, 21.804], [5.723, 6.297, 20.704], [0.35, 3.244, 16.596], [0.507, 8.483, 16.543], [2.223, 1.048, 20.7], [5.713, 4.93, 22.18], [0.48, 10.133, 20.216], [7.618, 3.235, 16.484], [3.97, 3.636, 21.805], [5.744, 0.756, 18.462], [9.236, 0.768, 18.59], [3.996, 9.927, 18.051], [7.464, 4.884, 20.222], [5.727, 7.738, 22.231], [0.47, 4.883, 20.22], [5.731, 7.258, 16.764], [9.215, 4.93, 22.177], [2.219, 4.933, 22.178], [3.903, 3.283, 16.433], [6.679, 9.931, 14.131], [7.56, 6.142, 12.752], [3.152, 4.78, 14.321], [7.625, 3.556, 13.745], [7.614, 0.68, 16.524], [0.289, 9.882, 14.115], [3.908, 0.751, 16.557], [2.024, 2.333, 14.527]]}, "run_times": ["melt and quench of 2 cells with the learned potential PET-MAD, 64 runs (152 atoms): 1,861 to 4,522 s each on 4 vCPUs (AMD EPYC, Intel Xeon).", "r²SCAN relaxation, 128 runs (152 atoms): 225 to 1,373 s each on 16 vCPUs (AMD EPYC, Intel Xeon).", "HSE06 single point, 4 runs (152 atoms): 377 to 443 s each on 16 vCPUs (AMD EPYC)."]}